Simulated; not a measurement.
{"formula": "CsB5O8", "space_group": "P2_1/c", "property": "surface energy and band edges", "of": {"face": "(0 1 1)", "termination": "B, with O at 0.61 Å beneath it as cut"}, "method": {"name": "r²SCAN on a slab, with HSE06 for the band edges that are marked so", "program": "dft", "known_error": "In our tests on ten faces, ionisation energies were on average 0.4 eV off in HSE06 and 0.8 in r²SCAN, and up to 1.1 and 1.7 too low (MgO), and seven faces' affinities 0.3 and 0.4 eV off on average, and up to 0.9 and 1.2; the surface energy is untested."}, "notes": ["The band edges are the crystal's own, and leave out the face's states in the gap.", "The cut isn't flat, but goes round some atoms.", "The cut breaks 12.0 Cs–O (3.14 to 3.73 Å) and 2.0 B–O (1.36 Å) bonds per nm², for the two new faces together.", "The slab is bare and stoichiometric. A learned potential (PET-OMat) chose its cut and starting positions, from which r²SCAN relaxed it, with its middle held. A reconstruction may have been missed.", "The remaining notes are on the crystal's structure and ground state.", "The gap in r²SCAN is typically 20 to 30% too narrow, by our tests."], "caution": "Some of these results are doubtful; see the notes after them.", "structure": {"cell": {"a": 7.127, "b": 9.652, "c": 11.428, "beta": 116.59}, "sites": [["Cs", "4e", 0.198, 0.0099, 0.2815], ["B", "4e", 0.0311, 0.7541, 0.0182], ["B", "4e", 0.2271, 0.0956, 0.628], ["B", "4e", 0.3333, 0.2176, 0.0229], ["B", "4e", 0.3544, 0.6883, 0.508], ["B", "4e", 0.3684, 0.5867, 0.3208], ["O", "4e", 0.0275, 0.1538, 0.5784], ["O", "4e", 0.1085, 0.192, 0.9446], ["O", "4e", 0.2376, 0.7045, 0.5757], ["O", "4e", 0.2509, 0.6382, 0.3809], ["O", "4e", 0.257, 0.5158, 0.2074], ["O", "4e", 0.3685, 0.1452, 0.5904], ["O", "4e", 0.4232, 0.1097, 0.125], ["O", "4e", 0.439, 0.2189, 0.9383]], "relaxed_in": "r²SCAN", "starting_structure": "a calculated one from the Materials Project", "slab": {"atoms": 168, "thickness_A": 21.1, "surface_cell": {"a": 7.13, "b": 14.2, "gamma": 98.1}}}, "values": {"surface_energy_J_per_m2": 0.45, "ionisation_energy_eV": 7.8, "electron_affinity_eV": 1.11, "ionisation_energy_hse06_eV": 8.65, "electron_affinity_hse06_eV": 0.84, "gap_at_face_eV": 6.16, "filled_surface_states_above_valence_top_eV": 0.53, "tensile_surface_stress_averaged_over_directions_N_per_m": 0.7, "outer_atoms_move_out_from_slab_middle_A": {"B": 0.06}}, "ground_state": {"method": "r²SCAN", "program": "dft", "energy_above_hull_meV_per_atom": 0, "magnetic_order": "none"}, "notes_on_the_results": {"notes": ["Relaxing forms new B–O bonds of 1.44 Å in place of severed ones.", "It moves O atoms by up to 2.0 Å, so the values are of a face that has rearranged, and may no longer end as it was cut.", "The gap is wider than any in our tests, so the band edges may be off by more than in those."]}, "run_times": {"this_property": ["The learned potential PET-OMat, first guess at the structure, which DFT may not use (56 atoms): 17 s on 4 vCPUs (AMD EPYC).", "The learned potential PET-OMat, screening and relaxations of candidate slabs, 4 runs: from 9.3 min (at most 128 atoms, 1 face) to 28 min (at most 200 atoms, 5 faces) on 16 vCPUs (AMD EPYC), summing to 71 min.", "r²SCAN relaxation in a fixed cell, 6 runs (cell with vacuum): from 37 s (112 atoms, 4 k-points, 8 steps) to 2.7 min (168 atoms, 4 k-points, 6 steps) on 16 vCPUs, summing to 8.2 min.", "r²SCAN single point, 12 runs: from 6 s (56 atoms, 3×3×3 k-mesh) to 82 s (168 atoms, 9 k-points, cell with vacuum) on 16 vCPUs, summing to 7.0 min.", "r²SCAN single point with band energies, 4 runs: from 5 s (56 atoms, 12 k-points, bands at 1 k-point) to 2.1 min (168 atoms, 6 k-points, bands at 17 k-points, cell with vacuum) on 16 vCPUs (AMD EPYC), summing to 5.8 min.", "HSE06 single point (56 atoms, 12 k-points): 28 s on 32 vCPUs (Intel Xeon).", "HSE06 single point, 3 runs (112 atoms, cell with vacuum): from 73 s (2 k-points) to 1.9 min (4 k-points) on 16 vCPUs (AMD EPYC), summing to 5.0 min.", "Together these used 26 vCPU-hours.", "These runs were for 3 cuts of its faces together."]}}